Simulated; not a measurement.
{"formula": "SrNiZnGa", "space_group": "R3m", "property": "orbital make-up of the electronic states", "method": {"name": "r²SCAN, with Löwdin's projections of the states", "program": "our DFT code", "known_error": "In our tests on 61 crystals, our DFT code and VASP agreed within 0.05 eV on a centre and 1 point on a share nine times in ten, but another choice of orbitals often changes a share by 10 to 60% of itself, and typically moves a centre by 0.1 eV, or by 0.3 for an early metal's d and 0.7 for a metal's p."}, "notes": ["Our DFT code projects the states on free atoms' orbitals, made orthogonal by Löwdin's method, and our own script averages over energy, so counts and shares are approximate.", "A shell's centre is the mean energy of the middle 80% of its filled states, over all its element's atoms, and its marks are the means around their 10% and 90% points. Its count includes its share of the bonds, so a formally empty shell has one too.", "In our tests against measurement (in arXiv:1505.05245 and arXiv:2007.11150), r²SCAN put the d states of Zn and Cd 1.6 to 3.2 eV too high.", "Energies are from the Fermi level, and states are counted down to −12 eV, or −17 for Zn 3d, Ga 4s and Ga 4p. A shell may have gaps between its marks, so its centre is a mean and needn't be a level. Weight in a distant band can pull a mark far out, and the centre too.", "Densities of states are of both spins, and are converged to about 5%, except beside narrow peaks and in dips. Those at the Fermi level are averaged over about 0.1 eV, so beside a steep edge they take in its tail.", "The rest of the states lies in shells that aren't named, such as most elements' outer s, or in no orbital, as between the atoms. Most metals' empty p shells aren't projected on, so their neighbours' counts and shares take in part of that weight.", "The empty d shell of Sr is projected on for the shares, and not for the counts.", "The d shell of Sr is wide enough to take in part of the neighbours' states, so its weight at the Fermi level can be too high."], "structure": {"cell": {"a": 4.224, "c": 16.293}, "sites": [["Sr", "3a", 0, 0, 0], ["Ni", "3a", 0, 0, 0.1852], ["Zn", "3a", 0, 0, 0.8105], ["Ga", "3a", 0, 0, 0.5192]], "relaxed_in": "r²SCAN", "starting_structure": "a calculated one from the Alexandria database"}, "values": {"filled_shells": {"Ni 3d": {"electrons_per_atom": 9.0, "centre_eV": -1.7, "lower_mark_eV": -2.8, "upper_mark_eV": -0.9}, "Zn 3d": {"electrons_per_atom": 10.0, "centre_eV": -7.58, "lower_mark_eV": -7.8, "upper_mark_eV": -7.3}, "Ga 4s": {"electrons_per_atom": 1.5, "centre_eV": -6.87, "lower_mark_eV": -8.9, "upper_mark_eV": -3.0}, "Ga 4p": {"electrons_per_atom": 3.2, "centre_eV": -2.7, "lower_mark_eV": -5.9, "upper_mark_eV": -0.5}}, "states_at_the_fermi_level_per_eV_per_atom": 0.46, "mean_states_per_eV_per_atom_in_ranges_from_the_fermi_level": {"−1.5 to 0 eV": 0.68, "−0.3 to 0 eV": 0.53, "0 to 0.3 eV": 0.48, "0 to 1.5 eV": 0.52}, "shares_at_the_fermi_level_percent": {"Ni 3d": 27, "Ga 4p": 27, "Sr 4d": 25, "Ga 4s": 2, "Zn 3d": 1, "the rest": 19}, "states_at_the_fermi_level_per_eV_per_atom_of_its_element": {"Sr 4d": 0.46, "Ni 3d": 0.49, "Zn 3d": 0.012, "Ga 4s": 0.03, "Ga 4p": 0.49}}, "ground_state": {"method": "r²SCAN", "program": "our DFT code", "energy_above_hull_meV_per_atom": 36, "magnetic_order": "none"}, "notes_on_the_results": {"notes": ["Within 1.5 eV of the Fermi level the density of states, per eV and atom and averaged over about 0.1 eV, is highest (2.79) at the lower end of that range. Within 1.5 eV of the Fermi level it is lowest (0.35) at +1.05 eV."]}, "run_times": {"this_property": ["Our DFT code, r²SCAN single point with density of states, 2 runs (4 atoms, 10×10×10 k-mesh, 18×18×18 k-mesh for the density of states): 65 to 75 s each on 4 vCPUs (AMD EPYC).", "Of these, the runs added for the analysis of the shells (methods run: r²SCAN) used 5.0 vCPU-minutes.", "Of these, the runs added for the analysis of the Fermi level (methods run: r²SCAN) used 4.3 vCPU-minutes.", "A calculation may also rest on runs that weren't added for it."]}}